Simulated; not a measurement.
{"formula": "Ca5LaTe6", "space_group": "C2/m", "property": "plasma frequency and Fermi velocity", "method": {"name": "r²SCAN+rVV10", "program": "The DFT code and BoltzTraP2 26.3.1", "known_error": "In our tests on 28 metals, its plasma frequencies missed the measured ones by 13% in the median and were mostly too high, most of all in the magnets Fe and FeSn, at 1.7 and 2.6 times the measured."}, "notes": ["BoltzTraP2 interpolated the bands from 424 irreducible k-points. The sums over the Fermi surface are at 300 K, without spin–orbit coupling. The plasma frequency is Drude's, unscreened. All electrons are taken to have one mean free path λ, which isn't calculated. Correlations that make electrons heavier are left out."], "values": {"plasma_frequency_eV": 2.53, "rms_fermi_velocity_1e5_m_per_s": 5.66, "resistivity_times_mean_free_path_1e-16_ohm_m2": 44.2, "lowest_plasma_frequency_eV": 2.43, "highest_plasma_frequency_eV": 2.62, "resistivity_times_mean_free_path_along_best_axis_1e-16_ohm_m2": 41.5, "resistivity_times_mean_free_path_along_worst_axis_1e-16_ohm_m2": 47.5}, "structure": {"cell": {"a": 7.792, "b": 13.479, "c": 7.789, "beta": 109.45}, "sites": [["Ca", "2a", 0, 0, 0], ["Ca", "4g", 0, 0.3346, 0], ["Ca", "4h", 0, 0.167, 0.5], ["La", "2d", 0, 0.5, 0.5], ["Te", "4i", 0.2464, 0, 0.7523], ["Te", "8j", 0.2468, 0.1687, 0.2471]], "relaxed_in": "r²SCAN+rVV10", "starting_structure": "a calculated one from the Alexandria database"}, "ground_state": {"method": "r²SCAN+rVV10", "program": "dft", "energy_above_hull_meV_per_atom": 29, "magnetic_order": "none"}, "notes_on_the_results": {"notes": ["The plasma frequency is 2.62 eV at 12° from [101], 2.54 along b and 2.43 at 12° from [10−1], with a root mean square of 2.53. On their own k-mesh, these sums have 0.25 states per eV and atom at the Fermi level.", "The resistivity times λ is 41.5 × 10⁻¹⁶ Ω m² at 19° from the normal to the bc plane, 43.9 along b and 47.5 at 19° from c, with a harmonic mean of 44.2.", "The remaining notes are on the crystal's structure and ground state.", "The ground state's Fermi level lies about 0.6 eV above a gap of about 1.6 eV, with 1 electron between them for every 12 atoms."]}, "run_times": {"this_property": ["r²SCAN+rVV10 single point with band energies, 5 runs (12 atoms, 5×5×5 k-mesh): from 11 s (bands at 68 k-points) to 27 s (bands at 424 k-points) on 16 vCPUs (AMD EPYC), summing to 1.7 min.", "BoltzTraP2, band interpolation and Boltzmann transport, 3 runs (12 atoms, 3 bands): from 2 s (165 irreducible k-points) to 3 s (68 irreducible k-points) on 4 vCPUs (AMD EPYC), summing to 7 s.", "Together these used 28 vCPU-minutes."]}}